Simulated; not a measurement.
{"formula": "Sr3Bi9Ta7SiO36", "space_group": "P1", "property": "Bader charges", "method": {"name": "r²SCAN, with Bader's analysis of the density", "program": "our DFT code", "known_error": "In our tests on over 100 crystals, our DFT code's and VASP's mean charges of an element differed by 0.01 e in the median, and by about 0.3 e at most, in perchlorates, where our DFT code's match a calculation with all the electrons."}, "notes": ["Sites are numbered by element in the order of the structure's list, and are given only where an element's atoms differ by 0.05 e or more.", "A Bader charge is not an oxidation state: in a salt it's usually smaller, and in an alloy it also counts how the atoms share the space.", "Our own script averages the atoms' charges, and gives any maximum of the density on a bond between two like atoms of a non-metal or metalloid to those atoms.", "The values leave out spin–orbit coupling."], "caution": "The crystal's structure or ground state is in some doubt; see the notes after the results.", "structure": {"cell": {"a": 5.481, "b": 5.503, "c": 25.089, "alpha": 90.29, "beta": 90.45, "gamma": 90.11}, "sites": [["Sr", "1a", -0.0037, -0.0085, -0.0019], ["Sr", "1a", 0.0118, 0.4918, 0.5055], ["Sr", "1a", 0.5123, -0.0073, 0.5056], ["Bi", "1a", 0.0452, 0.5647, 0.7095], ["Bi", "1a", 0.0345, 0.5692, 0.3066], ["Bi", "1a", 0.4637, 0.5352, 0.9903], ["Bi", "1a", 0.5052, 0.0478, 0.713], ["Bi", "1a", 0.4745, 0.0715, 0.307], ["Bi", "1a", 0.5229, 0.5527, 0.2057], ["Bi", "1a", 0.5555, 0.5663, 0.8109], ["Bi", "1a", 0.9765, 0.0515, 0.2055], ["Bi", "1a", 1.0065, 0.0939, 0.8139], ["Ta", "1a", 0.0082, 0.9839, 0.4208], ["Ta", "1a", 0.018, 0.9841, 0.5908], ["Ta", "1a", 0.5011, 1.0045, 0.9166], ["Ta", "1a", 0.5112, 0.4854, 0.5915], ["Ta", "1a", 0.5094, 0.4839, 0.4211], ["Ta", "1a", 0.503, 0.9847, 0.0863], ["Ta", "1a", 0.9935, 0.4804, 0.086], ["Si", "1a", 0.9896, 0.4918, 0.9216], ["O", "1a", 0.0462, 0.4813, 0.993], ["O", "1a", 0.0714, -0.0341, 0.6635], ["O", "1a", 0.075, 0.9641, 0.3456], ["O", "1a", 0.2235, 0.1968, 0.0804], ["O", "1a", 0.2343, 0.2252, 0.9195], ["O", "1a", 0.2309, 0.2494, 0.4343], ["O", "1a", 0.2558, 0.2382, 0.5736], ["O", "1a", 0.2403, 0.2783, 0.2534], ["O", "1a", 0.2618, 0.2825, 0.7602], ["O", "1a", 0.2536, 0.7009, 0.9199], ["O", "1a", 0.2661, 0.7774, 0.2534], ["O", "1a", 0.2865, 0.779, 0.7582], ["O", "1a", 0.2731, 0.7379, 0.5723], ["O", "1a", 0.2883, 0.7496, 0.4345], ["O", "1a", 0.2808, 0.6933, 0.0806], ["O", "1a", 0.4388, 0.463, 0.3457], ["O", "1a", 0.4617, 0.4877, 0.6638], ["O", "1a", 0.466, 0.9419, -0.0007], ["O", "1a", 0.5536, 0.469, 0.5019], ["O", "1a", 0.5517, 0.9817, 0.8438], ["O", "1a", 0.5536, 0.9759, 0.159], ["O", "1a", 0.7186, 0.1825, 0.4172], ["O", "1a", 0.7338, 0.2404, 0.0674], ["O", "1a", 0.7534, 0.2195, 0.5877], ["O", "1a", 0.7502, 0.2431, 0.9318], ["O", "1a", 0.7381, 0.2779, 0.2534], ["O", "1a", 0.7643, 0.2854, 0.7596], ["O", "1a", 0.761, 0.7174, 0.9303], ["O", "1a", 0.7813, 0.7825, 0.7578], ["O", "1a", 0.7691, 0.7766, 0.2534], ["O", "1a", 0.774, 0.7446, 0.0698], ["O", "1a", 0.7764, 0.7191, 0.5859], ["O", "1a", 0.7999, 0.6827, 0.4177], ["O", "1a", 0.9523, 0.4727, 0.1582], ["O", "1a", 0.9575, 0.4639, 0.8542], ["O", "1a", 0.9706, 0.9736, 0.5022]], "relaxed_in": "r²SCAN", "starting_structure": "a calculated one from the Materials Project"}, "values": {"mean_charges_e": {"Sr": 1.63, "Bi": 1.98, "Ta": 3.0, "Si": 3.29, "O": -1.31}, "charges_of_unlike_sites_e": {"Ta1": 3.02, "Ta2": 3.01, "Ta3": 2.95, "Ta4": 3.0, "Ta5": 3.02, "Ta6": 3.01, "Ta7": 3.0, "O1": -1.49, "O2": -1.23, "O3": -1.27, "O4": -1.3, "O5": -1.36, "O6": -1.32, "O7": -1.33, "O8": -1.23, "O9": -1.23, "O10": -1.44, "O11": -1.23, "O12": -1.22, "O13": -1.33, "O14": -1.32, "O15": -1.31, "O16": -1.27, "O17": -1.22, "O18": -1.36, "O19": -1.39, "O20": -1.23, "O21": -1.23, "O22": -1.31, "O23": -1.3, "O24": -1.31, "O25": -1.39, "O26": -1.23, "O27": -1.23, "O28": -1.49, "O29": -1.23, "O30": -1.23, "O31": -1.31, "O32": -1.31, "O33": -1.31, "O34": -1.21, "O35": -1.45, "O36": -1.4}, "mean_basin_volumes_Å3": {"Sr": 14.9, "Bi": 18.9, "Ta": 9.1, "Si": 2.8, "O": 13.2}}, "ground_state": {"method": "r²SCAN", "program": "our DFT code", "energy_above_hull_meV_per_atom": 32, "magnetic_order": "none"}, "notes_on_the_results": {"notes": ["The remaining notes are on the crystal's structure and ground state.", "Learned potentials relaxed some other structures of this formula and put them higher, and DFT didn't calculate them, so one may still be lower.", "Without spin–orbit coupling, a wide gap in r²SCAN of an oxide of Bi is typically within about 10% of the measured edge of absorption."]}, "run_times": {"this_property": ["Our DFT code, r²SCAN single point with Bader charges (56 atoms, 50 k-points): 2.1 min on 16 vCPUs (Intel Xeon)."]}}